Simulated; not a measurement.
{"formula": "Mg3Ag12Zn", "space_group": "P4/mmm", "property": "relaxed structure and formation energy", "method": {"name": "r²SCAN", "program": "dft", "known_error": "On alloys and other crystals with few anions or none in our tests, it missed measured formation enthalpies by 0.05 eV per atom and volumes by 1.5% on average. Its competing phases and elements may have used any of our builds. Put on one zero, their energies agreed within 0.13 meV per atom in nine of ten, but about one magnetic run in fifty ended in another state."}, "notes": ["A learned potential took the relaxation's first steps, and DFT finished it. No distortion of lower symmetry was looked for, except any that an order of spins or orbitals brings, so the crystal may be unstable against one.", "The hull is built from a list of measured and predicted phases of these elements, in the same method. Most of those were relaxed by a learned potential and then loosely by DFT, which in a few left the potential's cell as it was.", "In our tests the cohesive energies of 22 transition metals missed by 0.4 eV per atom on average, and a compound carries its elements' errors in proportion.", "The states at the Fermi level are averaged over about 0.1 eV.", "A label such as Mg1 counts that element's sites, in the structure's order.", "The formation energy is relative to hcp Mg, fcc Ag and hcp Zn.", "Our list of phases has no other structure of this formula, so none was compared."], "structure": {"cell": {"a": 4.103, "c": 16.367}, "sites": [["Mg", "1a", 0, 0, 0], ["Mg", "2g", 0, 0, 0.2528], ["Ag", "1c", 0.5, 0.5, 0], ["Ag", "1d", 0.5, 0.5, 0.5], ["Ag", "2h", 0.5, 0.5, 0.2532], ["Ag", "4i", 0, 0.5, 0.1264], ["Ag", "4i", 0, 0.5, 0.3794], ["Zn", "1b", 0, 0, 0.5]], "relaxed_in": "r²SCAN", "before_relaxation": {"source": "a calculated one from the Alexandria database", "space_group": "P4/mmm", "cell": {"a": 4.094, "c": 16.957}, "sites": [["Mg", "1a", 0, 0, 0], ["Mg", "2g", 0, 0, 0.2524], ["Ag", "1c", 0.5, 0.5, 0], ["Ag", "1d", 0.5, 0.5, 0.5], ["Ag", "2h", 0.5, 0.5, 0.2528], ["Ag", "4i", 0, 0.5, 0.1264], ["Ag", "4i", 0, 0.5, 0.3783], ["Zn", "1b", 0, 0, 0.5]]}}, "values": {"formation_energy_eV_per_atom": -0.096, "energy_above_hull_meV_per_atom": 8, "cohesive_energy_eV_per_atom": 2.66, "band_gap_eV": 0.0, "states_at_fermi_level_per_eV_per_atom": 0.25, "unenhanced_sommerfeld_coefficient_mJ_per_K2_per_mol_of_atoms": 0.6, "density_g_per_cm3": 8.63, "volume_Å3_per_atom": 17.23, "magnetic_order": "none", "dimensions_of_bonding": 3, "is_polar": false, "nearest_neighbours_Å": {"Ag–Ag": 2.85, "Ag–Zn": 2.85, "Mg–Ag": 2.9}, "neighbours": {"Mg1 and Mg2": "12 Ag at 2.90 to 2.92 Å [cuboctahedron]", "Ag1, Ag3 and Ag4": "4 Mg at 2.90 to 2.91 Å and 8 Ag at 2.90 to 2.92 Å [cuboctahedron]", "Ag2": "8 Ag at 2.85 Å and 4 Zn at 2.90 Å [cuboctahedron]", "Ag5": "8 Ag (2 at 2.85, 4 at 2.90 and 2 at 2.91 Å), 2 Zn at 2.85 Å and 2 Mg at 2.92 Å [cuboctahedron]", "Zn": "12 Ag (8 at 2.85 and 4 at 2.90 Å) [cuboctahedron]"}, "lowest_mixture_of_other_formulas": [{"formula": "MgAg3", "space_group": "Cmcm", "share_of_atoms": 0.562, "formation_energy_eV_per_atom": -0.13, "structure_is_by_analogy": true}, {"formula": "Mg3Ag13", "space_group": "P4mm", "share_of_atoms": 0.25, "formation_energy_eV_per_atom": -0.098, "structure_is_by_analogy": true}, {"formula": "Ag2Zn", "space_group": "P-62m", "share_of_atoms": 0.188, "formation_energy_eV_per_atom": -0.038, "structure_is_from": "Alexandria"}], "energy_above_that_mixture_meV_per_atom": 8}, "notes_on_the_results": {"notes": ["The relaxed crystal is itself among the listed phases, one from Alexandria.", "No lower state came from starting with parallel spins."]}, "run_times": {"relaxation_and_ground_state": ["The learned potential PET-MAD, first guess at the structure, which DFT may not use (16 atoms): 10 s on 4 vCPUs (AMD EPYC).", "r²SCAN single point, 4 runs (16 atoms): from 17 s (32 k-points, spin-polarised) to 49 s (144 k-points, spin-polarised, light settings) on 4 vCPUs (Intel Xeon), summing to 2.2 min.", "r²SCAN single point (16 atoms, 768 k-points): 22 s on 16 vCPUs (Intel Xeon).", "r²SCAN relaxation (16 atoms, 243 k-points, 5 steps): 12 s on 16 vCPUs (Intel Xeon).", "r²SCAN single point with band energies (16 atoms, 196 k-points, bands at 103 k-points): 22 s on 16 vCPUs (Intel Xeon).", "Together these used 25 vCPU-minutes."]}}